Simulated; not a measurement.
{"material": "amorphous Al₀.₈Ta₀.₂O₁.₇ on monolayer WS₂", "family": "amorphous insulators on monolayer channels", "design": {"channel": "WS2", "host": "Al", "guest": "Ta", "share": 0.2, "nitrogen": 0}, "what": "one periodic stack of amorphous Al₀.₈Ta₀.₂O₁.₇ and monolayer WS₂, with two interfaces", "formula": "Al37Ta9W12H8O82S24", "method": "A stack is periodic, with one perfect trigonal prismatic sheet of 12 formula units between the two faces of a film of the insulator. The film was melted and quenched alone by the learned potential PET-MAD, with every mass set to 25 u, and four hydrogens on each face, which extra anions balance (two H₂O in an oxide). Restraints kept it within 21 Å, the anions apart, and each hydrogen on an anion near its face. That potential, with D3's dispersion, laid the sheet on the film and set the stack's height. Then r²SCAN+rVV10 relaxed its atoms for up to about eight steps at Γ, and r²SCAN at one other k-point lined up the sheet and the film's middle by the potentials at their atoms. The insulator's edges are medians over 6 cells of the glass alone, which PET-MAD quenched and r²SCAN relaxed. They are from PBE0 with 1/ε∞ of exact exchange, in one snapshot of PET-MAD's zero-point and 300 K vibrations. The sheet is cut from the 2H crystal, as r²SCAN+rVV10 relaxes that. Its edges are the free sheet's in HSE06, each moved as spin–orbit coupling moves r²SCAN's. The code is our DFT code, but for the crystal, the spin–orbit shifts and the glass's ε∞, which are VASP's.", "check_against_measurements": {"summary": "This method failed its check, against 20 barriers for holes by photoemission on MoS₂ and WS₂ of one or more layers. A change of insulator was 1.31 eV off (root mean square), where 0.5 was allowed and predicting no change gives 1.28. The values were 1.0 eV off, and the worst, one each of TiO₂ and ZnO, 2.5 eV. Three changes of channel on silica were 0.95 eV off, against 0.57. Six conduction edges by internal photoemission were from 0.4 eV too low to 1.4 eV too high. These figures are from before hydrogen was tethered to the anions in the melt. The channel's gap, which the barrier for electrons subtracts, is unchecked, as are the density, the permittivity and the bonds.", "properties": {}}, "caveats": ["The barriers rest on the dipoles of the film's faces, which the potential and the assumed amount of hydrogen set, and the standard errors leave that out. The potential feels no long-range field, and nothing keeps a film unpolarised. So a stack's barriers are for the film's middle, between faces whose own can differ by 2 eV. An insulator that is grown on a sheet may meet it quite differently, and its screening of the sheet's gap isn't included.", "A stack has a gap if r²SCAN gives it over 0.3 eV at its one k-point. The others are averaged in, and the mean is unsound if they are the majority.", "By our own rule, a cell is partly crystallised if its cations' strongest Bragg peak is over half a perfect crystal's. Glassy ones have 0.15 to 0.4 of it, and some lie between.", "The hybrid's gaps of these glasses can miss those of real films by about 2 eV either way. Silica's is 9.9 eV against a measured 8.9 (Afanas'ev and Stesmans, 2000).", "The quick quench leaves defects in some films, such as molecules of water, or silicon with under four anions."], "against_photoemission": "This very pair wasn't compared. In the check's Al₂O₃ on monolayer WS₂, the barrier for holes is 0.32 eV above one group's measured value. This design may miss by another amount.", "this_stack": {"electron_barrier_ev": 2.591, "hole_barrier_ev": 2.417, "r2scan_gap_at_one_k_point_ev": 2.101}, "mean_of_all_stacks": {"electron_barrier_ev": 1.822, "hole_barrier_ev": 3.184, "percent_with_a_gap": 100.0}, "partly_crystallised": false, "strongest_bragg_peak_of_the_cations": 0.189, "closest_pair_across_without_hydrogen": {"atoms": "S–Al", "angstrom": 2.42}, "hydrogens_on_no_anion": 0, "oxygens_with_two_or_more_hydrogens": 1, "quench_ps": 13.8, "structure_from_learned_potential": {"lattice_angstrom": [[10.97, 0.0, 0.0], [-5.485, 9.5, 0.0], [0.0, 0.0, 25.496]], "sites_fractional": [["W", 0.1713, 0.641, 0.055], ["S", 0.8379, 0.3095, 0.9934], ["S", 0.838, 0.3079, 0.1161], ["W", 0.3385, 0.9746, 0.0554], ["S", 0.0044, 0.6413, 0.994], ["S", 0.0047, 0.6409, 0.1166], ["W", 0.1733, 0.1409, 0.0551], ["S", 0.8378, 0.8049, 0.9939], ["S", 0.8375, 0.8073, 0.1163], ["W", 0.3373, 0.4741, 0.0548], ["S", 0.005, 0.1399, 0.9948], ["S", 0.0042, 0.1408, 0.1155], ["W", 0.5038, 0.8068, 0.0541], ["S", 0.1709, 0.4747, 0.9933], ["S", 0.1702, 0.4738, 0.1161], ["W", 0.5041, 0.3075, 0.0549], ["S", 0.1719, 0.974, 0.9944], ["S", 0.1714, 0.9748, 0.1168], ["W", 0.6707, 0.6404, 0.0551], ["S", 0.3378, 0.3075, 0.9935], ["S", 0.3377, 0.3082, 0.1163], ["W", 0.8379, 0.9718, 0.0542], ["S", 0.5048, 0.6405, 0.9933], ["S", 0.5044, 0.6419, 0.116], ["W", 0.6718, 0.1429, 0.0542], ["S", 0.3377, 0.8082, 0.9936], ["S", 0.3387, 0.8078, 0.1163], ["W", 0.8379, 0.4745, 0.0553], ["S", 0.5042, 0.141, 0.9935], ["S", 0.506, 0.1419, 0.1162], ["W", 0.005, 0.8076, 0.0555], ["S", 0.6715, 0.4745, 0.9938], ["S", 0.6704, 0.474, 0.1158], ["W", 0.0041, 0.3089, 0.0546], ["S", 0.6715, 0.9745, 0.993], ["S", 0.6735, 0.976, 0.1134], ["Al", 0.154, 0.423, 0.5246], ["O", 0.7441, 0.7693, 0.5999], ["Al", 0.9496, 0.8053, 0.7389], ["O", 0.1403, 0.1311, 0.883], ["Al", 0.9777, 0.1178, 0.9006], ["O", 0.511, 0.1232, 0.4669], ["Al", 0.3915, 0.3532, 0.7482], ["Al", 0.3941, 0.1031, 0.6552], ["O", 0.0821, 0.4197, 0.2974], ["O", 0.229, 0.1415, 0.4179], ["O", 0.1987, 0.6681, 0.6236], ["O", 0.9565, 0.8293, 0.5338], ["Al", 0.7604, 0.4216, 0.5679], ["O", 0.1498, 0.2211, 0.3131], ["O", 0.2214, 0.675, 0.2472], ["O", 0.7202, 0.5522, 0.534], ["O", 0.6538, 0.8424, 0.3983], ["O", 0.5002, 0.0628, 0.7556], ["O", 0.4638, 0.597, 0.4634], ["Al", 0.8828, 0.0981, 0.4176], ["O", 0.9967, 0.5644, 0.679], ["O", 0.9651, 0.2753, 0.3881], ["O", 0.9563, 0.5675, 0.5609], ["O", 0.9961, 0.3917, 0.4929], ["O", 0.7029, 0.5976, 0.4233], ["O", 0.2717, 0.9546, 0.8173], ["O", 0.9798, 0.9121, 0.7972], ["O", 0.7323, 0.3246, 0.7096], ["O", 0.1666, 0.7219, 0.3441], ["Al", 0.5179, 0.8476, 0.3583], ["O", 0.225, 0.0027, 0.3412], ["O", 0.7577, 0.5285, 0.6275], ["O", 0.5483, 0.7965, 0.8579], ["O", 0.2164, 0.6143, 0.5182], ["O", 0.3126, 0.4508, 0.7092], ["O", 0.2321, 0.3628, 0.4795], ["O", 0.3663, 0.9462, 0.274], ["Ta", 0.486, 0.1244, 0.3165], ["Al", 0.2116, 0.7049, 0.4094], ["Ta", 0.5493, 0.6817, 0.6162], ["O", 0.0444, 0.7837, 0.2571], ["Ta", 0.3287, 0.894, 0.7536], ["Ta", 0.8693, 0.6181, 0.4001], ["O", 0.4675, 0.768, 0.5817], ["O", 0.122, 0.2264, 0.6685], ["O", 0.4909, 0.3654, 0.4738], ["O", 0.4026, 0.2263, 0.2861], ["Ta", 0.1634, 0.044, 0.825], ["O", 0.4024, 0.7774, 0.4167], ["O", 0.1103, 0.8025, 0.7346], ["Al", 0.732, 0.2125, 0.6538], ["Al", 0.2122, 0.5968, 0.3144], ["O", 0.9815, 0.8169, 0.4021], ["Ta", 0.8382, 0.9354, 0.5296], ["Al", 0.8824, 0.325, 0.4368], ["O", 0.4063, 0.7175, 0.312], ["O", 0.4974, 0.5476, 0.7743], ["Al", 0.0267, 0.4996, 0.6169], ["O", 0.2582, 0.8777, 0.5531], ["O", 0.1329, 0.4107, 0.595], ["Al", 0.8565, 0.6732, 0.2763], ["Al", 0.9918, 0.226, 0.3205], ["O", 0.5635, 0.9185, 0.2208], ["Al", 0.662, 0.5568, 0.788], ["O", 0.9257, 0.9202, 0.6986], ["Al", 0.8176, 0.5058, 0.6886], ["Al", 0.7102, 0.0621, 0.2632], ["O", 0.0323, 0.6187, 0.4394], ["O", 0.3532, 0.7378, 0.7561], ["Ta", 0.1462, 0.9581, 0.5664], ["Al", 0.0388, 0.5696, 0.5029], ["O", 0.3145, 0.9178, 0.6796], ["O", 0.7968, 0.5772, 0.219], ["Al", 0.3963, 0.8052, 0.2541], ["O", 0.754, 0.0397, 0.5469], ["O", 0.5583, 0.1387, 0.6362], ["O", 0.8469, 0.9518, 0.8856], ["O", 0.7665, 0.144, 0.449], ["Al", 0.1549, 0.9551, 0.4068], ["O", 0.5406, 0.7204, 0.6854], ["Al", 0.5526, 0.7843, 0.459], ["Al", 0.1922, 0.8567, 0.3006], ["O", 0.9844, 0.0337, 0.5876], ["Al", 0.6092, 0.5638, 0.4831], ["Al", 0.588, 0.2931, 0.4419], ["O", 0.039, 0.8524, 0.8852], ["O", 0.2471, 0.879, 0.4361], ["O", 0.6558, 0.9339, 0.3109], ["O", 0.5291, 0.9185, 0.4904], ["O", 0.4942, 0.9987, 0.3701], ["O", 0.8508, 0.3495, 0.614], ["O", 0.566, 0.3697, 0.7829], ["O", 0.6825, 0.77, 0.5003], ["Al", 0.7698, 0.8815, 0.3408], ["O", 0.8096, 0.1084, 0.668], ["Al", 0.4339, 0.9564, 0.4399], ["O", 0.7, 0.2809, 0.5255], ["Al", 0.8556, 0.6869, 0.583], ["O", 0.8038, 0.6238, 0.7374], ["O", 0.792, 0.7706, 0.3023], ["Ta", 0.3, 0.2337, 0.3461], ["Al", 0.3029, 0.7493, 0.5675], ["Al", 0.5681, 0.2441, 0.7412], ["O", 0.7462, 0.6613, 0.8406], ["O", 0.3667, 0.4077, 0.377], ["O", 0.7774, 0.4031, 0.4259], ["O", 0.959, 0.2594, 0.8871], ["Al", 0.2478, 0.393, 0.6436], ["O", 0.2117, 0.5441, 0.3895], ["O", 0.934, 0.0321, 0.4703], ["Al", 0.8749, 0.823, 0.8596], ["O", 0.887, 0.1634, 0.2639], ["O", 0.2554, 0.2026, 0.7835], ["O", 0.2472, 0.0785, 0.6221], ["O", 0.5083, 0.2458, 0.3758], ["O", 0.9127, 0.0425, 0.3579], ["Al", 0.6541, 0.1056, 0.5064], ["Ta", 0.9526, 0.0683, 0.6567], ["O", 0.4291, 0.2419, 0.7026], ["O", 0.2202, 0.1067, 0.5191], ["O", 0.6436, 0.1763, 0.2777], ["Al", 0.1271, 0.7516, 0.6654], ["Al", 0.3167, 0.4906, 0.4233], ["O", 0.4136, 0.4889, 0.6097], ["Al", 0.304, 0.2462, 0.476], ["Al", 0.4208, 0.6257, 0.7356], ["O", 0.0244, 0.7965, 0.6242], ["O", 0.8583, 0.5732, 0.3309], ["H", 0.568, 0.925, 0.1829], ["H", 0.0697, 0.7258, 0.2352], ["H", 0.0557, 0.4149, 0.2611], ["H", 0.713, 0.4869, 0.2191], ["H", 0.6411, 0.8696, 0.8689], ["H", 0.0271, 0.3506, 0.9001], ["H", 0.5592, 0.7148, 0.855], ["H", 0.0646, 0.7806, 0.884]]}, "structure_after_r2scan": {"lattice_angstrom": [[10.97, 0.0, 0.0], [-5.485, 9.5, 0.0], [0.0, 0.0, 25.496]], "sites_fractional": [["W", 0.1726, 0.618, 0.0573], ["S", 0.8392, 0.2867, 0.9954], ["S", 0.8388, 0.2847, 0.119], ["W", 0.3399, 0.9512, 0.0571], ["S", 0.0061, 0.6183, 0.9957], ["S", 0.0061, 0.6181, 0.1191], ["W", 0.175, 0.1182, 0.057], ["S", 0.8394, 0.7817, 0.9952], ["S", 0.8391, 0.7843, 0.1187], ["W", 0.3392, 0.451, 0.057], ["S", 0.0069, 0.1187, 0.9964], ["S", 0.0059, 0.1173, 0.1177], ["W", 0.5055, 0.7838, 0.0561], ["S", 0.1728, 0.4521, 0.9955], ["S", 0.1723, 0.4511, 0.1189], ["W", 0.5058, 0.2843, 0.0566], ["S", 0.1738, 0.9511, 0.9957], ["S", 0.1737, 0.9519, 0.119], ["W", 0.6725, 0.6174, 0.0571], ["S", 0.34, 0.2853, 0.9951], ["S", 0.34, 0.2847, 0.1187], ["W", 0.8396, 0.9488, 0.0558], ["S", 0.5058, 0.617, 0.995], ["S", 0.506, 0.6184, 0.1185], ["W", 0.6732, 0.1193, 0.0563], ["S", 0.3385, 0.7843, 0.9952], ["S", 0.3399, 0.7844, 0.1184], ["W", 0.839, 0.4516, 0.0574], ["S", 0.5056, 0.1175, 0.995], ["S", 0.5069, 0.1183, 0.1185], ["W", 0.0065, 0.7848, 0.0574], ["S", 0.6729, 0.4513, 0.9953], ["S", 0.6708, 0.4499, 0.1183], ["W", 0.0054, 0.2862, 0.0571], ["S", 0.6725, 0.9512, 0.9945], ["S", 0.6758, 0.952, 0.1156], ["Al", 0.1521, 0.4305, 0.524], ["O", 0.7509, 0.7813, 0.5991], ["Al", 0.951, 0.8112, 0.7389], ["O", 0.147, 0.1293, 0.884], ["Al", 0.9842, 0.1134, 0.9019], ["O", 0.5156, 0.1365, 0.4649], ["Al", 0.3935, 0.3573, 0.7477], ["Al", 0.3958, 0.11, 0.654], ["O", 0.0754, 0.4268, 0.2977], ["O", 0.2262, 0.1524, 0.416], ["O", 0.2005, 0.6784, 0.6222], ["O", 0.9583, 0.8349, 0.5321], ["Al", 0.7595, 0.4287, 0.5692], ["O", 0.1449, 0.2283, 0.3121], ["O", 0.2161, 0.6779, 0.2464], ["O", 0.7168, 0.5586, 0.5343], ["O", 0.6498, 0.8497, 0.3983], ["O", 0.5024, 0.0685, 0.754], ["O", 0.461, 0.605, 0.4624], ["Al", 0.8827, 0.1067, 0.4175], ["O", 0.0004, 0.5765, 0.6789], ["O", 0.9619, 0.283, 0.3878], ["O", 0.9551, 0.5756, 0.5609], ["O", 0.9943, 0.4009, 0.4923], ["O", 0.7025, 0.6075, 0.4232], ["O", 0.2771, 0.9585, 0.817], ["O", 0.9804, 0.9158, 0.7978], ["O", 0.7353, 0.3319, 0.7093], ["O", 0.1626, 0.7305, 0.3436], ["Al", 0.5142, 0.8561, 0.3579], ["O", 0.224, 0.0123, 0.3397], ["O", 0.7586, 0.5378, 0.6277], ["O", 0.5538, 0.8113, 0.8594], ["O", 0.2153, 0.6217, 0.5174], ["O", 0.3136, 0.4535, 0.708], ["O", 0.2297, 0.3709, 0.4783], ["O", 0.3597, 0.9502, 0.2727], ["Ta", 0.4786, 0.1292, 0.3144], ["Al", 0.209, 0.7157, 0.409], ["Ta", 0.5529, 0.6823, 0.6133], ["O", 0.038, 0.7882, 0.2569], ["Ta", 0.3322, 0.899, 0.7525], ["Ta", 0.8683, 0.6276, 0.3998], ["O", 0.4677, 0.7683, 0.5809], ["O", 0.1215, 0.2301, 0.6668], ["O", 0.4885, 0.3738, 0.4717], ["O", 0.3981, 0.234, 0.2839], ["Ta", 0.1664, 0.0448, 0.8245], ["O", 0.3996, 0.7882, 0.4167], ["O", 0.1138, 0.8124, 0.7343], ["Al", 0.7351, 0.2194, 0.6534], ["Al", 0.2072, 0.6037, 0.3143], ["O", 0.9801, 0.8264, 0.3995], ["Ta", 0.8375, 0.941, 0.5291], ["Al", 0.8795, 0.3322, 0.4366], ["O", 0.4015, 0.7261, 0.3119], ["O", 0.4993, 0.553, 0.773], ["Al", 0.0302, 0.5097, 0.6173], ["O", 0.2607, 0.8854, 0.5515], ["O", 0.1352, 0.4195, 0.5945], ["Al", 0.8504, 0.6777, 0.2766], ["Al", 0.9865, 0.2329, 0.32], ["O", 0.5565, 0.9268, 0.22], ["Al", 0.6626, 0.5604, 0.7875], ["O", 0.9284, 0.9266, 0.6987], ["Al", 0.8202, 0.5125, 0.6882], ["Al", 0.7046, 0.068, 0.2628], ["O", 0.0308, 0.6304, 0.4399], ["O", 0.3563, 0.7418, 0.7536], ["Ta", 0.1483, 0.9655, 0.5648], ["Al", 0.0376, 0.5785, 0.5028], ["O", 0.3159, 0.9257, 0.6786], ["O", 0.7841, 0.5758, 0.2211], ["Al", 0.3901, 0.8095, 0.2529], ["O", 0.7538, 0.0445, 0.5467], ["O", 0.561, 0.146, 0.6365], ["O", 0.8516, 0.9475, 0.889], ["O", 0.7669, 0.1515, 0.4499], ["Al", 0.1526, 0.9661, 0.4053], ["O", 0.5427, 0.7193, 0.6824], ["Al", 0.5492, 0.7926, 0.459], ["Al", 0.1863, 0.8638, 0.2999], ["O", 0.9867, 0.0402, 0.586], ["Al", 0.6074, 0.5721, 0.4829], ["Al", 0.583, 0.3024, 0.4374], ["O", 0.0426, 0.8481, 0.8836], ["O", 0.2459, 0.8916, 0.4348], ["O", 0.6532, 0.9416, 0.311], ["O", 0.5256, 0.9271, 0.4909], ["O", 0.4917, 0.0088, 0.3691], ["O", 0.8557, 0.3611, 0.6159], ["O", 0.566, 0.3736, 0.782], ["O", 0.6783, 0.7757, 0.5005], ["Al", 0.7665, 0.8887, 0.341], ["O", 0.8108, 0.1134, 0.6668], ["Al", 0.4327, 0.9675, 0.4396], ["O", 0.6984, 0.2823, 0.5307], ["Al", 0.859, 0.6954, 0.5824], ["O", 0.8056, 0.6298, 0.7372], ["O", 0.7879, 0.7774, 0.3022], ["Ta", 0.2976, 0.2447, 0.3442], ["Al", 0.3062, 0.7574, 0.5663], ["Al", 0.57, 0.2496, 0.74], ["O", 0.7465, 0.6618, 0.8408], ["O", 0.3644, 0.4194, 0.3749], ["O", 0.7739, 0.4099, 0.426], ["O", 0.9634, 0.2535, 0.8888], ["Al", 0.2489, 0.3963, 0.6425], ["O", 0.2081, 0.5541, 0.3893], ["O", 0.933, 0.0372, 0.4694], ["Al", 0.8782, 0.8215, 0.8597], ["O", 0.8815, 0.1695, 0.2635], ["O", 0.2567, 0.2043, 0.783], ["O", 0.2496, 0.086, 0.6204], ["O", 0.5016, 0.2544, 0.3733], ["O", 0.9098, 0.05, 0.3576], ["Al", 0.6537, 0.1141, 0.507], ["Ta", 0.9525, 0.0717, 0.6555], ["O", 0.4304, 0.2477, 0.7014], ["O", 0.2206, 0.1136, 0.5169], ["O", 0.6358, 0.1806, 0.2757], ["Al", 0.1306, 0.7627, 0.6645], ["Al", 0.3137, 0.4997, 0.4221], ["O", 0.4143, 0.4897, 0.6082], ["Al", 0.3016, 0.2546, 0.4744], ["Al", 0.4231, 0.6292, 0.7335], ["O", 0.0281, 0.807, 0.6228], ["O", 0.8547, 0.5782, 0.3309], ["H", 0.5847, 0.9027, 0.1874], ["H", 0.0626, 0.729, 0.2353], ["H", 0.0481, 0.4235, 0.2615], ["H", 0.713, 0.4792, 0.2256], ["H", 0.6486, 0.8796, 0.8706], ["H", 0.0394, 0.3487, 0.8906], ["H", 0.5583, 0.7258, 0.8566], ["H", 0.0704, 0.7779, 0.8827]]}, "definitions": "The barrier for holes is the channel's valence edge less the insulator's, and that for electrons is the insulator's conduction edge less the channel's. By our own rule, the glass's valence edge passes over one filled level for every 20 anions, which in oxides usually puts it 0.2 to 0.7 eV under the highest, and with nitrogen can put it further. Its conduction edge passes over up to as many empty levels that are spread over fewer than ten atoms.", "run_times": ["r²SCAN and HSE06 on the channel in our DFT code, 2 runs (3 to 12 atoms): 22 to 28 s each on 16 vCPUs (AMD EPYC, Intel Xeon).", "melt, quench and vibrations of the glass with PET-MAD, 6 runs (119 atoms): 1,177 to 2,408 s each on 4 vCPUs (AMD EPYC, Intel Xeon).", "r²SCAN relaxation of the glass in our DFT code, 6 runs (119 atoms): 113 to 443 s each on 16 vCPUs (AMD EPYC, Intel Xeon).", "levels of the glass in our DFT code, once with HSE06 and twice with dielectric-dependent PBE0, 6 runs (119 atoms): 193 to 352 s each on 16 vCPUs (AMD EPYC, Intel Xeon).", "melt and quench of the film with PET-MAD, 16 runs (136 atoms): 1,854 to 2,427 s each on 4 vCPUs (AMD EPYC).", "relaxation of the sheet on the film with PET-MAD and D3, 16 runs (172 atoms): 475 to 859 s each on 4 vCPUs (AMD EPYC).", "r²SCAN+rVV10 relaxation of the stack in our DFT code, 16 runs (172 atoms): 51 to 138 s each on 16 vCPUs (AMD EPYC, Intel Xeon)."]}